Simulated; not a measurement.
{"film": "amorphous In–Zn oxide (In:Zn = 1:1)", "defect": "one added H", "method": "Plane-wave PAW DFT in VASP 6.6.1, with the potentials In_d, Ga_d_GW, Zn, O and H, at 450 eV, in a periodic amorphous cell of about 72 metal atoms, made self-consistent at the one k-point (¼, ¼, ¼). Each run begins with a rough one in PBEsol, which in a charged cell gives a BRMIX warning, as it starts from neutral atoms. Every run is a single point at a structure that r²SCAN relaxed in our DFT code, in a cell that a learned potential had quenched. A defect's structure is a minimum from a search about one site. It needn't be the lowest there, nor its charge the stable one. The cell has one defect for about 100 O, and a uniform background cancels any charge. Its O are matched to the perfect film's by the least movement, which also names any vacant site, and a distance from the defect is from the nearest of that site and its H. r²SCAN and LAK are meta-GGAs, and HSE06 is a screened hybrid. A quadrupole coupling, as NMR sees it, is C_Q = eQV_zz/h, where V_zz is the largest principal value in size of the electric field gradient at the nucleus, with the atoms at rest and no spin. η is that tensor's asymmetry, from 0 to 1, and near 1 the sign of C_Q means little. Q is 2.85783 for ²H, −25.58 for ¹⁷O, 772 for ¹¹⁵In, 107 for ⁷¹Ga and 122 for ⁶⁷Zn, in mb (Pyykkö, Mol. Phys. 116, 1328, 2018), the last good to 8%. The cores are frozen, so their polarisation is left out. The atoms described are any H, any hydroxyl's O, the nearest metal to any H on metal and, where electrons are trapped, the nearby metal or pair of metals whose spheres gain most s electrons in r²SCAN. Beside an H, those must also match the metals that hold the electrons in our DFT code. If that leaves no O or no metal, the most changed one is added, which is that within 4 Å whose 1s level the defect moves most, up or down. In, Ga and Zn count as bonded to O within 2.65, 2.35 and 2.5 Å, and to H within 2.45, 2.2 and 2.25, and H to O within 1.3.", "film's_making": "The film is modelled by 7 cubic, periodic and stoichiometric cells of 162 atoms, with no surface and no hydrogen of their own. A learned potential cooled each from a melt, at 10 K/ps from 1,900 to 700 K, at no pressure. 5 more of this film's cells were dropped for beginning to crystallise. r²SCAN relaxed the cells to zero pressure, though a cube keeps a shear stress of about 1 GPa, and aged them: it put a vacancy (neutral, and +2) or a proton at each O, or a hydride beside each metal atom, relaxed, undid that and relaxed again, and kept any form that was over 0.04 eV lower with no O–O or metal–metal bond. A wider search can still find lower ones. A sputtered or ALD film isn't made so, and its structure may differ.", "known_errors": "Against PySCF's r²SCAN with all electrons in 11 small molecules, the gradients at In, Ga and Zn were on average 10 to 12% too small with the usual potentials, and 2 to 4% with semicore ones, which free the next s and p shells. With either they were about 4% too small at O, and 3% too large at H. In four cells of amorphous InGaZnO₄, semicore potentials raised In's by 10%, Ga's by 9% and Zn's by 4%. No value here is corrected for that. In five defects' cells with the usual potentials, a cutoff of 600 eV or four k-points moved an element's in r²SCAN by under 1% on average. No larger cell was tried, and no second code has repeated a film.", "lab_check": "Against seven measured couplings of Zn, Ga and O in crystalline oxides and hydroxides, r²SCAN's median miss was 20%, which misses our bar of 15%, LAK's 20% and HSE06's 18%. r²SCAN's were 20 to 26% too small at three Ga, 43% at the one Zn, and up to 17% too large at three O. With semicore potentials, which we tried afterwards, its median miss was 18%. We found none at In or H, or in a film.", "series": "Quadrupole couplings: added H atoms in amorphous In–Zn oxide (In:Zn = 1:1)", "cell": {"name": "cell 5, site 105", "atoms_with_no_defect": "In36 Zn36 O90", "side_Å": 12.79, "film's_density_g/cm³": 6.32}, "charge": "−1", "hydrogen_is": "a hydroxyl", "atoms_within_4_Å_of_the_defect_or_described_below,_by_their_numbers_in_this_cell,_xyz_in_Å": "H 162: 0.00 0.00 0.00; O 105: -0.56 0.80 -0.04; O 129: 0.75 -1.84 0.36; Zn 48: 2.15 -0.70 0.89; Zn 69: -2.47 -0.08 0.35; Zn 54: -0.41 2.16 1.46; Zn 61: -1.29 1.63 -1.83; O 142: 2.78 0.57 -0.66; O 116: 2.46 0.75 2.12; O 106: 0.09 1.18 -3.12; In 9: 1.16 -2.75 -1.52; Zn 58: 2.59 2.08 0.58; O 119: 1.05 3.17 0.44; In 20: -1.76 -0.68 2.80; O 147: -2.98 1.43 -0.80; Zn 45: 0.34 -2.96 1.86; O 78: 1.51 -1.28 -2.94; In 23: 2.24 0.75 -2.66; O 108: -3.06 -1.74 -0.57; O 92: -0.24 1.44 3.29; Zn 62: -2.03 -3.32 -0.87", "about_this_form": ["In r²SCAN this form's highest filled level lies over the conduction edge or within 0.3 eV of it, so in a larger cell the band may take its electrons.", "Its H is bonded as at charge +1, and metals nearby trap the two further electrons. Except in Ga-rich films with no In, such forms nearly always lie over their site's form at +1 in HSE06, even with the Fermi level at the conduction edge."], "nuclei": [{"nucleus": "²H of atom 162", "is": "a hydroxyl's H", "neighbours_(and_how_many_O_each_metal_has)": "nearest O at 0.974 and 2.02 Å; its O has Zn at 2.04 Å (4 O), Zn at 2.11 Å (5 O), Zn at 2.14 Å (4 O)", "C_Q_MHz": {"r²SCAN": 0.271, "LAK": 0.271, "HSE06": 0.273}, "η": {"r²SCAN": 0.04, "LAK": 0.04, "HSE06": 0.04}}, {"nucleus": "¹⁷O of atom 105", "is": "a hydroxyl's O", "neighbours_(and_how_many_O_each_metal_has)": "Zn at 2.04 Å (4 O), Zn at 2.11 Å (5 O), Zn at 2.14 Å (4 O); H at 0.974 Å", "from_the_defect_Å": 0.97, "in_the_perfect_film": "Zn at 1.87 Å (4 O), Zn at 1.95 Å (4 O), In at 2.03 Å (5 O)", "moved_from_there_Å": 1.48, "in_the_perfect_film_in_r²SCAN": {"C_Q_MHz": 4.52, "η": 0.82}, "C_Q_MHz": {"r²SCAN": -5.94, "LAK": -6.21, "HSE06": -6.17}, "η": {"r²SCAN": 0.38, "LAK": 0.38, "HSE06": 0.44}}, {"nucleus": "¹¹⁵In of atom 20", "is": "a metal with a share of the trapped electrons", "neighbours": "O at 2.07, 2.12 and 2.35 Å; nearest metal Zn at 2.63 Å", "from_the_defect_Å": 3.38, "in_the_perfect_film": "O at 2.03, 2.03, 2.06, 2.31 and 2.54 Å; nearest metal Zn at 3.12 Å", "moved_from_there_Å": 0.3, "s_electrons_gained_in_r²SCAN": 0.18, "in_the_perfect_film_in_r²SCAN": {"C_Q_MHz": 361, "η": 0.58}, "C_Q_MHz": {"r²SCAN": -357, "LAK": -375, "HSE06": -397}, "η": {"r²SCAN": 0.9, "LAK": 0.84, "HSE06": 0.83}}], "other_atoms_within_4_Å": {"columns": "the atom (and its neighbours), its distance from the defect in Å, C_Q in MHz in the perfect film in r²SCAN, the same here in r²SCAN, LAK and HSE06, and η here in r²SCAN", "rows": ["O 129 (InZn2) 2.02 5.14 4.01 3.84 4.14 0.44", "Zn 48 (4 O) 2.43 -30.6 -27.6 -27.8 -29.3 0.63", "Zn 69 (4 O) 2.50 31.1 14.0 14.7 15.2 0.50", "Zn 54 (4 O) 2.64 -16.1 13.7 14.0 13.9 0.91", "Zn 61 (5 O, was 4 O) 2.77 -27.0 -23.3 -23.7 -24.1 0.80", "O 142 (In2Zn2) 2.92 2.53 2.68 2.45 2.87 0.77", "O 116 (InZn3) 3.33 3.36 3.06 2.94 3.16 0.59", "O 106 (In3Zn) 3.34 -2.27 -1.75 -1.69 -1.75 0.61", "In 9 (6 O) 3.35 -182 -179 -177 -187 0.79", "Zn 58 (4 O) 3.37 18.2 19.1 19.6 19.4 0.76", "O 119 (In2Zn2) 3.37 -1.31 -1.00 -0.97 -1.03 0.39", "O 147 (Zn4) 3.41 -2.72 2.03 1.94 2.11 0.72", "Zn 45 (4 O, was 3 O) 3.52 51.3 34.9 35.7 35.6 0.48", "O 78 (In4) 3.54 2.66 2.67 2.41 2.89 0.86", "In 23 (6 O) 3.56 -213 -205 -204 -218 0.99", "O 108 (In2Zn2) 3.57 1.57 1.06 0.96 1.17 0.86", "O 92 (In2Zn, was In3Zn) 3.60 2.94 -3.64 -3.52 3.81 0.93", "Zn 62 (4 O) 3.99 36.4 36.2 36.9 36.8 0.36"]}, "run_times": ["r²SCAN ground state, with core levels and field gradients, in VASP, 2 runs (162 to 163 atoms): 529 to 1,143 s each on 16 vCPUs (AMD EPYC).", "LAK ground state, with core levels and field gradients, in VASP (163 atoms): 706 s on 16 vCPUs (AMD EPYC).", "HSE06 ground state, with core levels and field gradients, in VASP (163 atoms): 4,150 s on 16 vCPUs (AMD EPYC)."]}